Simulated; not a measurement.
{"formula": "Ge", "space_group": "P6_3/mmc", "property": "refractive index and optical absorption", "method": {"name": "r²SCAN by independent particles, moved to HSE06's gap, without excitons, local fields, phonons or spin–orbit coupling", "program": "dft", "known_error": "In our tests on 54 crystals with direct gaps over 1.2 eV, it missed the refractive index measured below the gap by 3% on average, while Abbe numbers were about a quarter too high, and absorption near the edge was often only half the measured."}, "caution": "Some of these results are doubtful; see the notes after them.", "structure": {"cell": {"a": 4.004, "c": 13.144}, "sites": [["Ge", "4e", 0, 0, 0.0932], ["Ge", "4f", "1/3", "2/3", 0.1559]], "relaxed_in": "r²SCAN", "starting_structure": "a calculated one from the Materials Project"}, "values": {"refractive_index_at_long_wavelengths": 3.87, "electronic_permittivity": 15.0, "refractive_index_at_589_nm": 4.95, "refractive_index_at_589_nm_by_polarisation": {"across c": 5.07, "along c": 4.69}, "birefringence_at_long_wavelengths": 0.005, "birefringence_at_589_nm": 0.386, "abbe_number": null, "onset_of_direct_absorption_at_1_per_μm_eV": 0.82, "onset_above_band_gap_eV": 0.25, "onset_of_direct_absorption_at_10_per_μm_eV": 2.12, "direct_absorption_at_589_nm_per_μm": 9.2, "efficiency_of_an_ideal_solar_cell_0.5_μm_thick_by_direct_absorption_percent": 15.1}, "measured": ["Measured on Ge (Fd-3m): electronic permittivity 16 (square of refractive index).", "Measured on Ge (diamond, Fd-3m): electronic permittivity 16 (298 K).", "Measured on Ge (diamond, Fd-3m): refractive index 4 (300 K).", "Measured on Ge (Fd-3m): refractive index 4.2 (at 2100 nm).", "Measured on Ge (Fd-3m): refractive index 4 (rounded).", "Measured on Ge (Fd-3m): refractive index 4.05 (at 3000 nm, 293 K).", "Measured on Ge (diamond, Fd-3m): refractive index 4 (298 K).", "Measured on Ge (amorphous): refractive index 4 (long-wavelength limit)."], "ground_state": {"method": "r²SCAN", "program": "dft", "energy_above_hull_meV_per_atom": 8, "magnetic_order": "none"}, "notes_on_the_results": {"notes": ["Every transition is moved up by 0.30 eV, which makes the least direct gap 0.57 eV, as in HSE06. That is also its band gap.", "The transition across r²SCAN's least direct gap, at Γ, is forbidden or nearly so: its Kane energy 2|p|²/m is under 0.01 eV. The first transition at that point whose mean Kane energy is 1 eV or more lies 0.08 eV higher.", "Some polarisation reaches 1 per μm at 0.76 eV, and at 0.90 eV all of them do, a spread of 0.14 eV. By axis, it is first reached at 0.76 eV across c and 0.90 eV along c.", "Up to 8 eV, the mean ε₂, smoothed, has a peak of 27 at 4.1 eV.", "Light of 589 nm lies above the direct gap, so the index there is the real part of a complex one, which we haven't tested and which can change fast with the wavelength. The mean index rises by 0.3431 from 656 to 486 nm, for an Abbe number of 11.6, which doesn't count, since the crystal absorbs at or near those wavelengths.", "Sunlight (AM1.5G) offers 63.6 mA/cm² above the band gap of 0.57 eV, of which a film 500 nm thick on a mirror, with no reflection at its front, absorbs 54.0. With only the radiative loss of a perfect absorber with that gap, a film's efficiency would be 15.1%. That is as uncertain as the absorption near the edge.", "The shift exceeds the gap that it corrects, so the strength of the absorption near the edge is uncertain.", "Spin–orbit coupling, which is left out, narrows the least direct gap by 0.10 eV, and may move the onsets by as much.", "The onsets share the error of HSE06's gap. In our tests on 27 semiconductors to which it gave under 1 eV, HSE06 missed the measured gap by 0.2 eV on average.", "The remaining notes are on the crystal's structure and ground state.", "Another structure of this formula, a measured one (COD 9011999) in space group Fd-3m, lies 7 meV per atom below the crystal.", "In r²SCAN, a gap as narrow as this crystal's is often half the real one, or less."]}, "run_times": {"this_property": ["HSE06 single point with band energies, 2 runs (8 atoms, 98 k-points): 27 s (bands at 1 k-point) and 45 s (bands at 3 k-points) on 16 vCPUs.", "r²SCAN single point with independent-particle optics, 2 runs (8 atoms, 243 k-points): 13 s (1 k-point for the optics, 11 empty bands) and 4.0 min (35 empty bands) on 4 vCPUs.", "Together these used 36 vCPU-minutes."]}}